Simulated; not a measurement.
{"formula": "In2CrCl2F2", "space_group": "P-1", "property": "magnetocrystalline anisotropy and orbital moments", "method": {"name": "r²SCAN with spin–orbit coupling, in the projected form, by second variation", "program": "dft", "known_error": "Our tests hardly cover such a crystal, and so don't give its error. r²SCAN has no unique form for spins that can tilt. On 60 random magnets with small cells, in the DFT code but with older PAW data and coarser k-meshes, the spin–orbit part in its multicollinear form, which we trust less, differed from the projected form's by a median of 21%, and had the other sign for 6. In the projected form, second variation came within 10% of self-consistent runs for 56 of the 58 of those that had both."}, "notes": ["Spin–orbit coupling is added to the collinear state by second variation. In r²SCAN the spin moments within atomic spheres are Cr ±3.05 μB. This calculation leaves out the U, so its moments and gap differ from the ground state's. Without spin–orbit coupling, and on a rough k-mesh, the gap is about 1.0 eV.", "The anisotropy is for 0 K, and includes the dipolar energy. We haven't tested the orbital moments against measurements.", "The remaining notes are on the crystal's structure and ground state.", "In our tests on five chlorides and bromides, the gap in r²SCAN with a U was up to 1.5 eV too narrow. We have tested no fluoride, whose gap may be several eV too narrow.", "r²SCAN+U+rVV10 can choose the wrong magnetic order, or give one to a crystal that really has none."], "caution": "Some of these results are doubtful; see the notes after them.", "values": {"anisotropy_constant_MJ_per_m3": 0.26, "anisotropy_energy_meV_per_magnetic_atom": 0.24, "easy_axis": "[1 0.21 0.44]", "hard_axis": "[0.42 1 −0.16]", "direction_is_clear_of_the_known_error": null, "orbital_moments_μB": {"spins along [1 0.21 0.44]": {"Cr": -0.029}, "spins along [1 −0.33 −0.70]": {"Cr": -0.018}}}, "structure": {"cell": {"a": 3.7, "b": 6.309, "c": 7.064, "alpha": 99.69, "beta": 102.98, "gamma": 106.65}, "sites": [["In", "2i", 0.4392, 0.6165, 0.2818], ["Cr", "1a", 0, 0, 0], ["Cl", "2i", 0.2754, 0.8804, 0.7324], ["F", "2i", 0.1307, 0.3087, 0.952]], "relaxed_in": "r²SCAN+U+rVV10 (U = 1 eV on Cr)", "starting_structure": "a calculated one from the Alexandria database"}, "ground_state": {"method": "r²SCAN+U+rVV10", "program": "dft", "energy_above_hull_meV_per_atom": 48, "magnetic_order": "antiferromagnetic"}, "notes_on_the_results": {"notes": ["In the calculated order, spins are opposed in all of the Cr–Cr pairs at 3.70 Å. The real crystal's pattern can be another.", "These values may be far off, even in sign, since it is an insulator whose Cr has 4 of one spin's d orbitals, and none of the other's, over 80% full.", "The easiest direction comes out as [1 0.21 0.44]. Spins along [1 −0.33 −0.70] cost 0.239 meV per magnetic atom more, and along [0.42 1 −0.16], the hardest, 0.425. The barrier between the first two is K = 0.256 MJ/m³. In our tests on insulators semilocal functionals have missed by as much as this K, so which direction is easiest is in some doubt.", "In meV per magnetic atom, the energy along [1 −0.33 −0.70] less that along [1 0.21 0.44] is made of +0.227 from spin–orbit coupling in second variation and +0.012 from the dipolar fields between the atoms (without a sample's shape). Half the change in each element's spin–orbit energy is In +0.005, Cr +0.240, Cl −0.014, F −0.003. That splits what two elements cause together equally between them, and would add up to the first part if second order were exact.", "Orbital moments are means over a site's atoms, projected on orthogonalised (Löwdin) atomic orbitals, in second variation, and positive where parallel to the atom's spin.", "The dipolar part is summed over the spin density of the run without spin–orbit coupling. It leaves out each atom's field on itself, taking an atom to be all the points that lie nearest to it. With touching spheres as the atoms, it would be +0.025 meV per magnetic atom, in place of +0.012.", "In its projected form, r²SCAN sees the spin density only along the direction that is being tested, so a tilt of the spins away from that direction has no exchange field.", "The finest k-mesh has 480 points, with a smearing of 0.05 eV. The directions are compared by their free energies at that smearing. The PAW data and the cutoff, of 627 eV, are the defaults of the DFT code."]}, "run_times": {"this_property": ["r²SCAN single point, 2 runs (14 atoms, spin-polarised): 25 s (36 k-points) and 33 s (60 k-points) on 4 vCPUs (Intel Xeon).", "NumPy and SciPy, dipolar sum over the spin density: 12 s on 4 vCPUs (Intel Xeon).", "r²SCAN single point with force-theorem magnetic anisotropy, continued from the converged state (14 atoms, 60 k-points, 480-point k-mesh for the non-self-consistent bands, spin-polarised): 7.7 min on 4 vCPUs (Intel Xeon).", "Together these used 35 vCPU-minutes."]}}